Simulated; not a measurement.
{"formula": "Na2PbOsO6", "space_group": "C2/m", "property": "band gap", "method": {"name": "HSE06, without phonons or spin–orbit coupling, but for the values that name the coupling", "program": "dft", "known_error": "In our tests on 13 compounds of Ru, Rh or Os without moments, to which it gave under 2.3 eV, HSE06's gap was always wider than the measured one, by 0.35 eV on average."}, "notes": ["The change that spin–orbit coupling makes to the gap is from HSE06 made self-consistent with it.", "Coordinates of k are in the reciprocal axes of the conventional cell."], "caution": "Some of these results are doubtful; see the notes after them.", "values": {"band_gap_eV": 0.47, "gap_type": "indirect", "valence_top_at": "zone-boundary point k = (0.5, 0.5, 0)", "conduction_bottom_at": "zone-boundary point k = (0, 0, 0.5)", "least_direct_gap_eV": 0.68, "least_direct_gap_at": "zone-boundary point k = (0, 0, 0.5)", "band_gap_with_spin_orbit_eV": 0.31, "least_direct_gap_with_spin_orbit_eV": 0.53}, "structure": {"cell": {"a": 9.723, "b": 5.822, "c": 5.753, "beta": 123.3}, "sites": [["Na", "4i", 0.246, 0, 0.7143], ["Pb", "2a", 0, 0, 0], ["Os", "2d", 0, 0.5, 0.5], ["O", "4i", 0.2977, 0, 0.1597], ["O", "8j", 0.0764, 0.2759, 0.37]], "relaxed_in": "r²SCAN", "starting_structure": "a calculated one from the Alexandria database"}, "ground_state": {"method": "r²SCAN", "program": "dft", "energy_above_hull_meV_per_atom": 71, "band_gap_eV": 0.07, "band_gap_with_spin_orbit_eV": 0.0, "magnetic_order": "none"}, "notes_on_the_results": {"notes": ["In so narrow a gap the coupling may have inverted the bands, which this calculation doesn't check."]}, "run_times": {"this_property": ["HSE06 single point with band energies, 2 runs (10 atoms, 5×5×5 k-mesh): 24 s (bands at 5 k-points) and 26 s (bands at 7 k-points) on 16 vCPUs (Intel Xeon).", "HSE06 single point (10 atoms, 5×5×5 k-mesh): 19 s on 16 vCPUs (Intel Xeon).", "HSE06+SOC single point with band energies, 2 runs (10 atoms, 5×5×5 k-mesh): 2.2 min (bands at 2 k-points) and 5.5 min (bands at 5 k-points) on 16 vCPUs (Intel Xeon).", "Together these used 2.4 vCPU-hours."]}}